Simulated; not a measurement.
{"formula": "AgCrO4", "space_group": "P2_1/c", "property": "magnetic ground state among collinear orders", "method": {"name": "r²SCAN+rVV10", "program": "dft", "known_error": "On insulators without a U in our tests, it told rightly whether a magnet has a net moment or is an antiferromagnet in 124 of 135, missed measured ordered moments by 0.4 μB on average, and gave an order to 9 of 22 that really have none. Its competing phases and elements may have used any of our builds. Put on one zero, their energies agreed within 0.13 meV per atom in nine of ten, but about one magnetic run in fifty ended in another state."}, "notes": ["The moments are spins alone, and a site's is that within a sphere whose radius is about 0.4 of its atom's shortest bond.", "A label such as O3 counts that element's sites, in the structure's order.", "Without a U, the gap in r²SCAN+rVV10 of a compound with moments on an open d shell can be several times too narrow."], "caution": "Some of these results are doubtful; see the notes after them.", "values": {"magnetic_order": "antiferromagnetic", "kind_of_order_is_decided_in_this_method": true, "net_moment_μB_per_formula_unit": 0.0, "site_moments_μB": {"Ag": [0.35, -0.35], "O3": [0.08, -0.08]}, "list_of_orders": [{"order": "spins opposed in all of the Ag–Ag pairs at 3.39 Å, none at 3.81 Å and none at 4.28 Å", "energy_meV_per_magnetic_atom": -31}, {"order": "the ground state's order (spins opposed in all of the Ag–Ag pairs at 3.39 Å, all at 3.81 Å and all at 4.28 Å)", "energy_meV_per_magnetic_atom": -30}, {"order": "spins opposed in all of the Ag–Ag pairs at 3.39 Å, all at 3.81 Å and none at 4.28 Å", "energy_meV_per_magnetic_atom": -28}, {"order": "no moments", "energy_meV_per_magnetic_atom": 0}]}, "structure": {"cell": {"a": 5.48, "b": 8.19, "c": 8.55, "beta": 124.51}, "sites": [["Ag", "4e", 0.0814, -0.0203, 0.3371], ["Cr", "4e", 0.3762, 0.1945, 0.1444], ["O", "4e", 0.2117, 0.0687, 0.9679], ["O", "4e", 0.1853, 0.1259, 0.5861], ["O", "4e", 0.3944, 0.1149, 0.3293], ["O", "4e", 0.2927, 0.7307, 0.2964]], "relaxed_in": "r²SCAN+rVV10", "starting_structure": "a calculated one from the Alexandria database"}, "ground_state": {"method": "r²SCAN+rVV10", "program": "dft", "energy_above_hull_meV_per_atom": 66}, "notes_on_the_results": {"notes": ["By their coarse meshes of k-points, the list's energies can be several meV off.", "The crystal's relaxation moved far from the starting structure.", "The crystal's strongest bonds, judged by their lengths, formed layers before its relaxation, and now form a three-dimensional network.", "Another structure of this formula, one from the Materials Project in space group Cmcm, lies 6 meV per atom below the crystal.", "Spins are opposed in all of the Ag–Ag pairs at 3.39 Å and in all at 3.80 Å. The spins form alternating (1 1 −1) layers, 2.3 Å apart.", "This is the lowest state found from 30 collinear starts. The list's distances and energies, per Ag, are from rougher runs with fewer k-points, on one structure close to the final one. With the two compared states relaxed and with the full k-points, this state lies 37 meV per Ag below parallel spins. The order that is lowest in the list has no final run to set against this one, so the pattern of the opposed spins is in doubt.", "This order's structure is far from that of the state with which it's compared, and no relaxation from it ended with parallel spins, so their difference needn't be a coupling of the spins."]}}